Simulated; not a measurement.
{"formula": "Cs2AgPdF6", "space_group": "Fm-3m", "property": "magnetic ground state among collinear orders", "method": {"name": "r²SCAN", "program": "dft", "known_error": "On oxides and halides that come out as metals without a U in our tests, it told rightly whether a magnet has a net moment or is an antiferromagnet in 25 of 44, and gave moments to 32 of 38 that have no magnetic order. Its competing phases and elements may have used any of our builds. Put on one zero, their energies agreed within 0.13 meV per atom in nine of ten, but about one magnetic run in fifty ended in another state."}, "notes": ["The moments are spins alone, and a site's is that within a sphere whose radius is about 0.4 of its atom's shortest bond.", "The polarisation is averaged over about 0.1 eV.", "Without a U, r²SCAN can turn an insulating oxide or halide with moments into a metal.", "r²SCAN can give a metal moments that are too large, or that the real one lacks, and can choose the wrong order."], "caution": "Some of these results are doubtful; see the notes after them.", "values": {"magnetic_order": "ferromagnetic", "kind_of_order_is_decided_in_this_method": true, "net_moment_μB_per_formula_unit": 1.0, "magnetisation_T": 0.068, "site_moments_μB": {"Ag": -0.11, "Pd": 0.82}, "spin_polarisation_at_fermi_level_percent": 100, "whole_band_gap_of_the_insulating_spin_eV": 1.93, "list_of_orders": [{"order": "parallel spins", "energy_meV_per_magnetic_atom": 0}, {"order": "spins opposed in 1/4 of the Pd–Pd pairs at 6.24 Å", "energy_meV_per_magnetic_atom": 39}, {"order": "spins opposed in 2/3 of the Pd–Pd pairs at 6.24 Å", "energy_meV_per_magnetic_atom": 71}, {"order": "spins opposed in half of the Pd–Pd pairs at 6.24 Å", "energy_meV_per_magnetic_atom": 76}]}, "structure": {"cell": {"a": 8.83}, "sites": [["Cs", "8c", 0.25, 0.25, 0.25], ["Ag", "4a", 0, 0, 0], ["Pd", "4b", 0.5, 0.5, 0.5], ["F", "24e", 0.2645, 0, 0]], "relaxed_in": "r²SCAN", "starting_structure": "a calculated one from the Alexandria database"}, "ground_state": {"method": "r²SCAN", "program": "dft", "energy_above_hull_meV_per_atom": 0}, "notes_on_the_results": {"notes": ["By their coarse meshes of k-points, the list's energies can be several meV off.", "This is the lowest state found from 15 collinear starts. The list's distances and energies, per Pd, are from rougher runs with fewer k-points, on the structure relaxed from parallel spins. With the two compared states relaxed and with the full k-points, the best other state (spins opposed in 2/3 of the pairs at 6.24 Å) lies 30 meV per Pd higher. The list leaves out the state without moments, which lies at +224.", "The Pd ions lie on a symmetry axis and, by a rough count from the net moment, may have their d level partly filled. Uniform strains that split it led to no clearly lower state, but no run started from a Jahn–Teller distortion that alternates from ion to ion. So r²SCAN could have missed a gap that needs such a distortion, or an order of the orbitals or charges.", "It is a half-metal, with its gap in the minority spin."]}}